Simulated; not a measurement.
{"formula": "KPuBr4", "space_group": "C2/m", "property": "band gap", "method": {"name": "HSE06, without phonons or spin–orbit coupling", "program": "dft", "known_error": "We have no test on such magnets, and in our tests on four magnetic dioxides of actinides HSE06 missed the measured gap by 0.3 eV on average."}, "notes": ["The least direct gap is taken within one spin.", "HSE06's band edges were sought on its k-mesh, at points where the ground state's bands lie at or near their edges, and where its own levels pointed to a narrower gap. So a place that symmetry doesn't fix is usually taken from those bands, and is only rough.", "Spin–orbit coupling, which is left out, splits a partly filled f shell, and may change this gap markedly.", "Coordinates of k are in the reciprocal axes of the conventional cell.", "The remaining notes are on the crystal's structure and ground state.", "A partly filled 5f shell has several states in r²SCAN, and a calculation can end in one that is up to 0.1 eV per atom above the lowest, with another gap and another ranking of the magnetic orders.", "r²SCAN puts the filled 5f levels of plutonium too high and the empty ones too low, so the real gap may be much wider than r²SCAN's, as it was by 1.5 to 2 eV in our tests of three dioxides.", "r²SCAN+rVV10 can choose the wrong magnetic order, or give one to a crystal that really has none."], "caution": "The crystal's structure or ground state is in some doubt; see the notes after the results.", "values": {"band_gap_eV": 3.04, "gap_type": "indirect", "valence_top_at": "Γ", "conduction_bottom_at": "near k = (0, 0.48, 0)", "least_direct_gap_eV": 3.33, "least_direct_gap_at": "zone-boundary point k = (0.5, 0.5, −0.5)", "band_gap_with_spin_orbit_eV": null}, "structure": {"cell": {"a": 11.889, "b": 4.52, "c": 8.29, "beta": 104.87}, "sites": [["K", "2a", 0, 0, 0], ["Pu", "2d", 0, 0.5, 0.5], ["Br", "4i", 0.1272, 0, 0.4078], ["Br", "4i", 0.3662, 0, 0.1653]], "relaxed_in": "r²SCAN+rVV10", "starting_structure": "a calculated one from the Alexandria database"}, "ground_state": {"method": "r²SCAN+rVV10", "program": "dft", "energy_above_hull_meV_per_atom": 71, "band_gap_eV": 0.91, "band_gap_with_spin_orbit_eV": 0.72, "magnetic_order": "ferromagnetic", "kind_of_order_is_decided_in_this_method": false}, "notes_on_the_results": {"notes": ["Both edges belong to the majority spin.", "HSE06 with spin–orbit coupling isn't set up here for magnets. The change that the coupling makes in r²SCAN+rVV10 would leave a gap of 2.85 eV, but what it does to this partly filled shell there needn't hold in HSE06.", "The remaining notes are on the crystal's structure and ground state.", "The ground state's moments on plutonium are the spins alone, without the orbital moments that spin–orbit coupling brings. The real moments on plutonium, and their order, may be quite different, or they may vanish.", "The magnetic order is undecided, since the lowest states are too close to rank with confidence.", "A run with spin–orbit coupling can settle in several states, so it was started both afresh and from the saved density of a run without the coupling. The start from the density gives the values with the coupling, since it ended 27 meV per Pu atom below the fresh start, which had a gap of 0.83 eV. These starts can't rule out a still lower state. Each run that read the density was on the DFT code, and its time includes a repeat of the run that saved it."]}, "run_times": {"this_property": ["HSE06 single point with band energies, 2 runs (6 atoms, 36 k-points, bands at 4 k-points, spin-polarised): 66 s to 2.1 min each on 16 vCPUs.", "PBEsol+U single point, 2 runs (6 atoms, 15 k-points, spin-polarised): 8 to 10 s each on 4 vCPUs (Intel Xeon).", "PBEsol+U search for the lowest filling of the orbitals (6 atoms, 15 k-points, spin-polarised, light settings): 16 s on 4 vCPUs (Intel Xeon).", "Together these used 54 vCPU-minutes."]}}